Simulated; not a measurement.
{"formula": "Sr2CaMoO6", "space_group": "P2_1/c", "property": "point defect", "of": {"defect": "Sr on Ca's site"}, "method": {"name": "r²SCAN supercell at one k-point, searched from several starting structures in PBEsol, corrected for its size, and set against HSE06's band edges", "program": "VASP 6.6.1, with our DFT code for the band edges and the permittivity, and pydefect 0.10.1 for the correction", "known_error": "This sort of defect wasn't checked systematically, but donors' levels deeper than 0.1 eV were 0.4 eV from measured ones on average, and anion vacancies' 0.6 eV; formation energies were 0.5 eV off for Schottky and Frenkel pairs, nearly all in halides, and a like calculation of neutral oxygen vacancies was 0.8 eV off."}, "notes": ["Charges from +2 to −2 were calculated, in a supercell of 80 atoms whose images lie 11.5 Å apart. There, at one mean-value k-point, away from Γ, VASP relaxed 17 defect structures with PBEsol, and then, with r²SCAN, the best at each charge that the defect held. A relaxation stops, often at its first step in the second functional, once it is predicted to gain under 4 meV more in the first or 8 meV in the second, and that gain is counted. One that runs out of steps may have up to 50 meV left. The size correction (after Kumagai and Oba) uses a static permittivity of 21 to 25 by axis.", "O₂ is taken as no richer than at 1000 K and 1 bar, and all else is at 0 K.", "An electron that might trap itself beside it wasn't sought. This Sr has no valence electron left to give once the defect's charge is 0, so at +2 the further holes are on the host's atoms. Only the nearest neighbours are listed, so longer bonds may be left out. In such a compound of Mo, HSE06's gap may be too wide as well as too narrow, and the levels' depths err with it. The edges' error also passes into the formation energies of charged states, and of those with a shallow or localised carrier.", "The remaining notes are on the crystal's structure and ground state.", "The gap in r²SCAN is typically 20 to 30% too narrow, by our tests."], "caution": "Some of these results are doubtful; see the notes after them.", "structure": {"cell": {"a": 5.749, "b": 5.871, "c": 9.979, "beta": 124.98}, "sites": [["Sr", "4e", 0.2583, 0.044, 0.7486], ["Ca", "2a", 0, 0, 0], ["Mo", "2d", 0.5, 0, 0.5], ["O", "4e", 0.191, 0.0268, 0.2733], ["O", "4e", 0.2714, 0.687, 0.04], ["O", "4e", 0.3644, 0.2322, 0.0475]], "relaxed_in": "r²SCAN", "starting_structure": "a measured one from the Crystallography Open Database"}, "values": {"host_band_gap_eV": 3.78, "stable_charges": [0], "further_charges_may_be_stable": true, "transition_levels": [], "formation_energy_with_fermi_level_at_valence_band_top_eV": {"0": 0.34}, "formation_energy_with_fermi_level_in_mid_gap_eV": 0.34, "growth_for_these_energies": {"favours_the_defect": "most", "chemical_potentials_from_elements_at_0_K_eV": {"Sr": -2.33, "Ca": -2.93}, "in_equilibrium_with": ["solid Sr₃MoO₆ (structure by analogy)"]}, "opposite_growth": {"chemical_potentials_from_elements_at_0_K_eV": {"Sr": -2.81, "Ca": -2.98}, "in_equilibrium_with": ["solid CaO from the Materials Project", "solid SrMoO₄ from the Materials Project"], "adds_to_formation_energy_eV": 0.42}}, "ground_state": {"method": "r²SCAN", "program": "our DFT code", "energy_above_hull_meV_per_atom": 0, "magnetic_order": "none"}, "notes_on_the_results": {"notes": ["Aligned by the mean electrostatic potential, HSE06's valence-band top lies 0.74 eV below r²SCAN's, and its conduction-band bottom 0.27 eV above r²SCAN's, whose gap is 2.78 eV with the supercell's settings. Unless it is said below, a deep level stays put while those edges move, so its depth changes by that edge's shift.", "The charges' crossing (+2/0) lies 0.91 eV above the valence-band top.", "At a charge of 0, it has 6 O at 2.38 to 2.40 Å, where Ca had 6 O at 2.30 Å. At a charge of +2, it has 6 O at 2.36 to 2.50 Å, where Ca had 6 O at 2.30 Å, and one O atom has moved 1.2 Å off its site, and two O have formed a bond of 1.49 Å. At a charge of +1 the defect has the localised hole. It is shared by two O, which close from 2.69 to 2.32 Å and hold 58% and 30% of its orbital.", "The following capture's numbers are only for information, and aren't settled, since the energy of one of its two charges isn't. At a charge of +1 the defect can capture an electron from the conduction-band bottom, which frees 2.76 eV. The atoms then move, by 4.6 amu^½ Å in mass-weighted distance, and give 1.36 eV to phonons, so the emission peaks at 1.40 eV. Of that relaxation, 0.35 eV is the correction for the cell's size, mostly for the ions' polarisation beyond it. The motion and its forces are only those within the cell. By the forces that set off that motion, the phonons' mean energy is 52 meV, and so the Huang–Rhys factor is 26. That makes the band 0.62 eV wide at half its height in the cold, and 0.72 eV at 300 K. The two states' parabolas cross 0.36 eV up, which is the classical barrier to capture without light. Any error in HSE06's gap passes into these energies.", "A hole traps itself beside it by 1.03 eV, and in the perfect crystal by 0.89 eV, so the defect hardly binds it, and the energy and levels at a charge of +1 aren't counted. Whether a charge more positive than 0 is stable isn't known, since that turns on an energy that this method can't give.", "These numbers aren't settled, and are only for information. With the Fermi level at the valence-band top, the formation energy came out at −1.48 eV at a charge of +2 and −0.69 eV at +1. A localised carrier's energy is from an orbital of the distorted cell without it, and moves with its band edge from r²SCAN to HSE06. Counted from the valence-band top, the runs put the level (+2/+1) at 0.79 eV and the level (+1/0) at 1.03 eV."]}, "run_times": {"this_property": ["Our DFT code, r²SCAN single point (20 atoms, 36 k-points): 19 s on 4 vCPUs (AMD EPYC).", "Our DFT code, HSE06 single point with band energies (20 atoms, 36 k-points, bands at 6 k-points): 3.0 min on 16 vCPUs (AMD EPYC).", "Our DFT code, r²SCAN single point with band energies (20 atoms, 64 k-points, bands at 4 k-points): 29 s on 4 vCPUs (AMD EPYC).", "Our DFT code, r²SCAN DFPT Γ-point phonons, permittivity and Born charges with their ground state (20 atoms, 60 k-points, further k-points of its own for the field's response): 63 s on 16 vCPUs (AMD EPYC).", "pydefect, finite-size charge corrections, 18 runs: 2 to 3 s each on 4 vCPUs (Intel Xeon), summing to 37 s.", "Its runs, timed or not, include those on the perfect crystal, and any on an element, but not those behind its hull of competing phases."]}}